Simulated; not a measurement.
{"formula": "Ca6RhPd", "space_group": "C2/m", "property": "orbital make-up of the electronic states", "method": {"name": "r²SCAN+rVV10, with Löwdin's projections of the states", "program": "our DFT code", "known_error": "In our tests on 61 crystals, our DFT code and VASP agreed within 0.05 eV on a centre and 1 point on a share nine times in ten, but another choice of orbitals often changes a share by 10 to 60% of itself, and typically moves a centre by 0.1 eV, or by 0.3 for an early metal's d and 0.7 for a metal's p."}, "notes": ["Our DFT code projects the states on free atoms' orbitals, made orthogonal by Löwdin's method, and our own script averages over energy, so counts and shares are approximate."], "caution": "Some of these results are doubtful; see the notes after them.", "structure": {"cell": {"a": 6.948, "b": 11.719, "c": 6.946, "beta": 107.53}, "sites": [["Ca", "4i", 0.2479, 0, 0.7553], ["Ca", "8j", 0.2424, 0.1629, 0.2447], ["Rh", "2a", 0, 0, 0], ["Pd", "2d", 0, 0.5, 0.5]], "relaxed_in": "r²SCAN+rVV10", "starting_structure": "a calculated one from the Alexandria database"}, "values": {"filled_shells": null, "shares_at_the_fermi_level_percent": null}, "ground_state": {"method": "r²SCAN+rVV10", "program": "our DFT code", "energy_above_hull_meV_per_atom": 68, "magnetic_order": "ferromagnetic", "kind_of_order_is_decided_in_this_method": false}, "notes_on_the_results": {"notes": ["A run for this analysis departs from the ground state's: a moment differs by 0.17 μB. So one of the two isn't converged, or they are in different states. For that reason its figures, which follow, don't count as the crystal's values. Filled states per atom, of the shells that this analysis covers, with their centre, and in brackets their mean energies around the 10% and the 90% mark: Rh 4d, 9.2 electrons at −1.95 eV (−2.16 to −1.62); Pd 4d, 9.7 electrons at −3.12 eV (−3.21 to −2.97). Energies are from the Fermi level, and states are counted down to −12 eV. A shell may have gaps between its marks, and a little weight in a distant band can pull either one far out.", "A run for this analysis departs from the ground state's: a moment differs by 0.17 μB. So one of the two isn't converged, or they are in different states. For that reason its figures, which follow, don't count as the crystal's values. States at the Fermi level, per eV and per atom of each element: Ca 3d 0.433, Rh 4d 0.115 and Pd 4d 0.041. So the states there are 59% Ca 3d, 3% Rh 4d, 1% Pd 4d and 37% in other orbitals. The d shell of Ca is wide enough to take in part of its neighbours' states, so its share can be too high. All the states, of both spins, per eV and atom: 0.546 at the Fermi level. Below it they average 0.552 over 0.3 eV and 0.528 over 1.5 eV, and above it 0.609 and 0.814. Within 1.5 eV of the Fermi level, and averaged over about 0.1 eV, that density is highest (1.18) at the upper end of that range. It is lowest (0.42) at −1.30 eV.", "The remaining notes are on the crystal's structure and ground state.", "The magnetic order is undecided, since no order with opposed spins was tried. DFT often gives a metal weak moments that the real one lacks, so this one's may not be real."]}, "run_times": {"this_property": ["Our DFT code, r²SCAN+rVV10 single point with density of states, 8 runs (8 atoms, 1,440-point k-mesh for the density of states, spin-polarised): from 2.1 min (6×6×6 k-mesh) to 7.6 min (800 k-points) on 16 vCPUs (AMD EPYC), summing to 37 min.", "Of these, the runs added for the analysis of the shells (methods run: r²SCAN+rVV10) used 4.8 vCPU-hours.", "Of these, the runs added for the analysis of the Fermi level (methods run: r²SCAN+rVV10) used 5.0 vCPU-hours.", "A calculation may also rest on runs that weren't added for it."]}}